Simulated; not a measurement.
{"formula": "Hf3N4", "space_group": "I-43d", "property": "lattice thermal conductivity", "of": {"temperature_K": 300}, "method": {"name": "the phonons' Boltzmann equation with three-phonon, four-phonon and isotope scattering, and wave-like tunnelling between branches, on forces from r²SCAN", "program": "The DFT code, phono3py 4.13 and FourPhonon 1.3, with our own scripts for the force constants and the isotopes' scattering", "known_error": "In our test of r²SCAN near 300 K on 44 crystals that are bonded in three dimensions, it lay typically 13% above single crystals' measured values and 50% above polycrystals', and one in ten was off by a factor of 2. Our tests used an earlier version of our scripts."}, "notes": ["The conductivity is a mean over directions, for the perfect lattice as it is at 0 K, whether or not that survives to this temperature.", "The force constants were fitted to the forces in 56 randomly displaced supercells, with Born charges found by perturbation theory with r²SCAN.", "The strongest bonds set the cubic forces' share, which says little of a loosely held atom.", "The carriers' medians are weighted by the heat that each mode carries, and that of the free path needn't be the product of the other two. These medians follow whichever modes still carry the heat, so more scattering can raise them.", "Branches are counted from the lowest at each wavevector.", "The phonons' mesh has 729 wavevectors, and a listed mode's share of the heat is that of all its equivalent wavevectors together. The modes nearest Γ also stand for the longer waves that the mesh misses, so their shares, and those of the lowest frequencies, depend on the mesh.", "Tunnelling between branches is in the conductivity, and is left out of the shares of the heat and of the medians. Tunnelling isn't calculated again for any figure in grains, with one isotope or without four-phonon scattering.", "The grains' walls are taken to scatter every phonon.", "Wavevectors q are in the reciprocal axes of the conventional cell.", "The values leave out spin–orbit coupling.", "The remaining notes are on the crystal's structure and ground state.", "The measured crystal that matches it was made under high pressure, and may be only metastable at normal pressure.", "A real form can lie above another if it is made at high pressure or temperature. DFT can also misrank two forms, as r²SCAN puts rutile above anatase, and hcp Co above bcc.", "The gap in r²SCAN is typically 20 to 30% too narrow, by our tests.", "With spin–orbit coupling a gap in r²SCAN is usually too narrow, so it needn't be nearer the real one than the gap without."], "caution": "The crystal's structure or ground state is in some doubt; see the notes after the results.", "values": {"conductivity_W_per_m_K": 7.2, "isotopically_pure_conductivity_W_per_m_K": 7.3, "conductivity_in_100_nm_grains_W_per_m_K": 5.7, "lattice_thermal_diffusivity_mm2_per_s": 2.5, "isochoric_heat_capacity_MJ_per_m3_K": 2.91, "heat_carriers": {"median_free_path_nm": null, "median_speed_km_per_s": 2.0, "median_lifetime_ps": null, "percent_of_heat_capacity_that_carries_half_the_heat": null}, "frequency_below_which_heat_is_carried_cm-1": {"50%": 86, "90%": 209}, "percent_of_heat_by_frequency_cm-1": {"0 to 50": 27, "50 to 100": 29, "100 to 150": 21, "150 to 200": 11, "200 to 250": 4, "250 to 300": 0, "300 to 350": 1, "350 to 400": 2, "400 to 450": 2, "over 450": 3}, "percent_of_heat_by_branch": {"1": 16, "2": 18, "3": 18, "4": 4, "5": 3, "6": 4, "7 to 42": 36}, "modes_that_carry_the_most_heat": [{"branch": 3, "at": "q = (1/9, 1/9, 0)", "equivalent_wavevectors": 12, "frequency_cm-1": 41, "speed_km_per_s": 5.0, "lifetime_ps": null, "percent_of_heat": null}, {"branch": 1, "at": "q = (1/9, 1/9, 0)", "equivalent_wavevectors": 12, "frequency_cm-1": 22, "speed_km_per_s": 2.8, "lifetime_ps": null, "percent_of_heat": null}, {"branch": 2, "at": "q = (1/9, 1/9, 0)", "equivalent_wavevectors": 12, "frequency_cm-1": 25, "speed_km_per_s": 2.9, "lifetime_ps": null, "percent_of_heat": null}, {"branch": 3, "at": "q = (2/9, 1/9, 1/9)", "equivalent_wavevectors": 24, "frequency_cm-1": 67, "speed_km_per_s": 3.8, "lifetime_ps": null, "percent_of_heat": null}, {"branch": 2, "at": "q = (2/9, 1/9, 1/9)", "equivalent_wavevectors": 24, "frequency_cm-1": 39, "speed_km_per_s": 2.7, "lifetime_ps": null, "percent_of_heat": null}, {"branch": 2, "at": "q = (1/3, 2/9, 1/9)", "equivalent_wavevectors": 48, "frequency_cm-1": 57, "speed_km_per_s": 2.4, "lifetime_ps": null, "percent_of_heat": null}, {"branch": 1, "at": "q = (2/9, 1/9, 1/9)", "equivalent_wavevectors": 24, "frequency_cm-1": 39, "speed_km_per_s": 2.4, "lifetime_ps": null, "percent_of_heat": null}, {"branch": 8, "at": "q = (1/3, 2/9, 1/9)", "equivalent_wavevectors": 48, "frequency_cm-1": 122, "speed_km_per_s": 3.2, "lifetime_ps": null, "percent_of_heat": null}], "heat_capacity_weighted_anharmonic_linewidth_percent_of_frequency": 1.4, "cubic_forces_at_classical_thermal_displacements_percent_of_harmonic": 10, "four_phonon_percent_of_heat_carrying_phonons_scattering": 5, "tunnelling_percent_of_conductivity": 8}, "structure": {"cell": {"a": 6.708}, "sites": [["Hf", "12a", 0.375, 0, 0.25], ["N", "16c", 0.0649, 0.0649, 0.0649]], "relaxed_in": "r²SCAN", "starting_structure": "a measured one from the Crystallography Open Database"}, "ground_state": {"method": "r²SCAN", "program": "dft", "energy_above_hull_meV_per_atom": 87, "magnetic_order": "none"}, "notes_on_the_results": {"notes": ["The isotopes' scattering is by Tamura's formula, with each atom's density of modes from our own sum over 23,809 wavevectors, in place of phono3py's widths. The Boltzmann equation's time includes two further solutions that were made as checks.", "In a piezoelectric crystal single modes' lifetimes are sensitive to the dynamical quadrupoles, which are left out. So the listed modes have no lifetimes or shares of the heat, and only the speed is given for the carriers.", "The conductivity would be 5% higher without four-phonon scattering, and 1% lower in the relaxation-time approximation.", "Our own correction for the longest sound waves, which phono3py's mesh samples poorly, gives 8% of the conductivity.", "A separate calculation of its harmonic spectrum, by frozen waves, found no imaginary mode at its own wavevectors.", "The remaining notes are on the crystal's structure and ground state.", "The crystal lies 87 meV per atom above another structure of this formula, one from OQMD in space group C2/m."]}, "run_times": {"this_property": ["Drawing of randomly displaced supercells: 2 s on 4 vCPUs (Intel Xeon).", "r²SCAN single point, 50 runs: from 12 s (56 atoms, 9 k-points) to 37 s (56 atoms, 12 k-points) on 16 vCPUs, summing to 18 min.", "r²SCAN single point, 10 runs: from 31 s (42 atoms, 12 k-points) to 47 s (56 atoms, 2×2×2 k-mesh) on 4 vCPUs (AMD EPYC), summing to 6.3 min.", "r²SCAN DFPT permittivity and Born charges with their ground state (14 atoms, 6×6×6 k-mesh, 6×6×6 k-mesh for the density and further k-points of its own for the field's response): 16 s on 16 vCPUs (AMD EPYC).", "phono3py and FourPhonon, phonon Boltzmann transport with three-phonon scattering and randomly sampled four-phonon processes, after a fit of force constants to given forces (14 atoms, 729 three-phonon q-points): 1.7 min on 16 vCPUs (AMD EPYC).", "Together these used 5.9 vCPU-hours."]}}